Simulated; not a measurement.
{"material": "amorphous Sc₀.₆Zr₀.₄O₁.₂₄N₀.₃₁ on GaN", "family": "amorphous insulators on GaN and silicon carbide", "design": {"channel": "GaN", "host": "Sc", "guest": "Zr", "share": 0.4, "nitrogen": 0.2}, "what": "one cell of amorphous Sc₀.₆Zr₀.₄O₁.₂₄N₀.₃₁", "formula": "Sc25Zr17N13O52", "method": "Quenched from the melt with the learned potential PET-MAD, which also gave the vibrations, and relaxed with its cell in r²SCAN (our DFT code). The gap with vibrations is from one snapshot, so its difference from the gap at rest is noisy. A gap is at Γ. It passes over one filled level for every 20 anions, and up to as many empty ones that are spread over fewer than ten atoms. The optical permittivity is from r²SCAN in VASP.", "check_against_measurements": {"summary": "Barriers for holes were compared with 18 photoemission values from three groups, mostly of simple oxides on GaN. A change of insulator within one group's values was 0.63 eV off, against 1.03 eV for predicting no change, but among the metal oxides alone it was hardly better than predicting no change. Barriers for electrons failed the same check (1.6 eV off, no better than no change), and oxynitrides, the interface's own dipole and the other properties are unchecked.", "properties": {"barrier for holes": {"bar": "missed, with an error in a change of 0.63 eV, where 0.5 was allowed and predicting no change gives 1.03", "least_change_taken_as_resolved": "0.65 eV"}}, "failed": {"barrier for electrons": "an error in a change of 1.63 eV, against a bar of 0.50 and 1.60 for predicting no change"}}, "known_limit": "Against 12 measured cases on GaN and SiC, ten of this method's conduction edges were within about 0.8 eV, as often high as low. MgO's was about 3 eV too low, and that of an oxide of Al and Ti 1.5 eV too high. So a change in the barrier for electrons between insulators was no better than predicting none.", "caveats": ["By our own rule, a cell is partly crystallised if its cations' strongest Bragg peak is over half a perfect crystal's. Glassy ones have 0.15 to 0.4 of it, and some lie between.", "The hybrid's gaps of these glasses can miss those of real films by about 2 eV either way. Silica's is 9.9 eV against a measured 8.9 (Afanas'ev and Stesmans, 2000), and MgO's barriers on GaN are 2.3 eV for holes and 0.1 for electrons, against a measured 1.2 and 2.8 (Supardan and colleagues, 2019)."], "quench_ps": 14.1, "partly_crystallised": false, "density_g_cm3": 4.515, "optical_permittivity_zz": 5.052, "gap_ev": {"r2scan": 3.26, "hse06": 4.164, "dielectric_dependent_pbe0": 4.48, "dielectric_dependent_pbe0_with_vibrations": 4.364}, "cations": {"Sc": {"anions_around": 5.96, "median_bond_angstrom": 2.134}, "Zr": {"anions_around": 6.059, "median_bond_angstrom": 2.148}}, "largest_force_left_ev_angstrom": 0.047, "structure_from_learned_potential": {"lattice_angstrom": [[11.076, 0.0, 0.0], [0.0, 11.076, 0.0], [0.0, 0.0, 11.076]], "sites_fractional": [["Sc", 0.7719, 0.4754, 0.0887], ["O", 0.7784, 0.1851, 0.3525], ["O", 0.6048, 0.4385, 0.1552], ["Sc", 0.3929, 0.9488, 0.6981], ["Zr", 0.6387, 0.1228, 0.2578], ["O", 0.8801, 0.4534, 0.2401], ["O", 0.1077, 0.3495, 0.5857], ["Zr", 0.8446, 0.5931, 0.3501], ["O", 0.5213, 0.7806, 0.2248], ["O", 0.1486, 0.4271, 0.0277], ["O", 0.403, 0.5195, 0.2658], ["O", 0.1522, 0.476, 0.2727], ["O", 0.8631, 0.0983, 0.8593], ["N", 0.0424, 0.695, 0.9861], ["Zr", 0.1534, 0.9602, 0.4621], ["Sc", 0.5638, 0.5965, 0.2781], ["Zr", 0.8771, 0.8755, 0.3437], ["O", 0.2089, 0.0035, 0.2873], ["Sc", 0.2462, 0.2942, 0.9577], ["Sc", 0.6716, 0.8223, 0.8284], ["O", 0.0788, 0.9284, 0.7968], ["Sc", 0.9497, 0.4573, 0.6094], ["Sc", 0.4878, 0.3296, 0.7157], ["Zr", 0.1492, 0.7531, 0.8273], ["O", 0.5649, 0.9754, 0.7962], ["O", 0.5375, 0.4748, 0.8625], ["O", 0.063, 0.2589, 0.3282], ["Sc", 0.6614, 0.0455, 0.6511], ["N", 0.9851, 0.7291, 0.2742], ["O", 0.1714, 0.557, 0.8007], ["O", 0.8209, 0.1161, 0.5951], ["N", 0.5338, 0.7894, 0.963], ["Sc", 0.6826, 0.3113, 0.4895], ["Sc", 0.6346, 0.5935, 0.5634], ["O", 0.4051, 0.5362, 0.6724], ["Zr", 0.9334, 0.0166, 0.7092], ["O", 0.8067, 0.5793, 0.6427], ["N", 0.2206, 0.7864, 0.459], ["O", 0.3262, 0.2926, 0.5563], ["Zr", 0.4505, 0.6446, 0.833], ["Sc", 0.0182, 0.5273, 0.9053], ["O", 0.5362, 0.9453, 0.5585], ["Sc", 0.0694, 0.1018, 0.2012], ["Sc", 0.8708, 0.7206, 0.0505], ["Zr", 0.2104, 0.1736, 0.6805], ["Zr", 0.1983, 0.3571, 0.4139], ["O", 0.5022, 0.1966, 0.1328], ["Sc", 0.8581, 0.0196, 0.0287], ["N", 0.5547, 0.2605, 0.367], ["O", 0.3031, 0.0616, 0.81], ["Zr", 0.5253, 0.0586, 0.9633], ["Sc", 0.0223, 0.3702, 0.1714], ["Sc", 0.4572, 0.3475, 0.2425], ["O", 0.6331, 0.4234, 0.6417], ["Sc", 0.9271, 0.1856, 0.4554], ["O", 0.6788, 0.5096, 0.4022], ["O", 0.0085, 0.6971, 0.7262], ["O", 0.801, 0.5924, 0.9393], ["O", 0.8523, 0.8809, 0.1591], ["O", 0.7302, 0.3512, 0.9441], ["N", 0.3353, 0.769, 0.7292], ["O", 0.2972, 0.3205, 0.7812], ["N", 0.7974, 0.8895, 0.6983], ["O", 0.8638, 0.3511, 0.506], ["N", 0.5622, 0.1945, 0.6061], ["O", 0.9841, 0.8737, 0.5181], ["N", 0.7595, 0.7519, 0.4429], ["O", 0.0603, 0.1008, 0.5869], ["O", 0.3142, 0.2482, 0.3193], ["Zr", 0.4388, 0.1561, 0.4771], ["N", 0.6741, 0.0416, 0.0762], ["O", 0.2313, 0.8505, 0.9802], ["Zr", 0.8811, 0.7508, 0.6095], ["Zr", 0.547, 0.3449, 0.9905], ["O", 0.3996, 0.9798, 0.0754], ["O", 0.2388, 0.7063, 0.1968], ["O", 0.2154, 0.1562, 0.0804], ["Zr", 0.1351, 0.6548, 0.3613], ["O", 0.6987, 0.9455, 0.3072], ["O", 0.3505, 0.6296, 0.9893], ["O", 0.4807, 0.028, 0.331], ["O", 0.9335, 0.4166, 0.0229], ["O", 0.7872, 0.8506, 0.959], ["O", 0.3739, 0.3812, 0.0628], ["O", 0.9835, 0.029, 0.3496], ["Sc", 0.1062, 0.8058, 0.1173], ["Sc", 0.6671, 0.8567, 0.1222], ["O", 0.9442, 0.192, 0.0926], ["N", 0.2928, 0.0426, 0.5642], ["Zr", 0.5709, 0.8531, 0.4067], ["N", 0.5052, 0.216, 0.8745], ["Sc", 0.9099, 0.27, 0.914], ["O", 0.9167, 0.4109, 0.7859], ["Sc", 0.2412, 0.4549, 0.6742], ["Sc", 0.1667, 0.0269, 0.9336], ["Zr", 0.345, 0.6818, 0.5541], ["Sc", 0.7294, 0.494, 0.8007], ["N", 0.5033, 0.6886, 0.461], ["O", 0.6141, 0.6708, 0.7427], ["O", 0.9854, 0.5864, 0.4719], ["O", 0.0445, 0.9756, 0.0686], ["Sc", 0.3457, 0.0924, 0.2052], ["O", 0.1014, 0.1924, 0.8497], ["O", 0.7416, 0.6495, 0.1813], ["Zr", 0.3919, 0.7929, 0.0765], ["Sc", 0.2748, 0.5278, 0.1252], ["O", 0.2358, 0.5354, 0.4942]]}, "structure_after_r2scan": {"lattice_angstrom": [[11.212, 0.095, 0.013], [0.095, 11.138, -0.006], [0.013, -0.006, 10.866]], "sites_fractional": [["Sc", 0.7739, 0.475, 0.0885], ["O", 0.778, 0.1845, 0.3464], ["O", 0.606, 0.4386, 0.1545], ["Sc", 0.3923, 0.9478, 0.6988], ["Zr", 0.6371, 0.1229, 0.2551], ["O", 0.8822, 0.4559, 0.2413], ["O", 0.1113, 0.3482, 0.5876], ["Zr", 0.843, 0.597, 0.3499], ["O", 0.5228, 0.7822, 0.2268], ["O", 0.1477, 0.4277, 0.0279], ["O", 0.4038, 0.5218, 0.2629], ["O", 0.1516, 0.4751, 0.2728], ["O", 0.867, 0.096, 0.8554], ["N", 0.046, 0.6943, 0.9929], ["Zr", 0.1534, 0.9596, 0.4635], ["Sc", 0.5629, 0.5957, 0.276], ["Zr", 0.8743, 0.8796, 0.3478], ["O", 0.2091, 0.9997, 0.2857], ["Sc", 0.2446, 0.2944, 0.9594], ["Sc", 0.6693, 0.8202, 0.8292], ["O", 0.0824, 0.9258, 0.7938], ["Sc", 0.9501, 0.4525, 0.6065], ["Sc", 0.4888, 0.334, 0.7112], ["Zr", 0.1495, 0.7509, 0.8326], ["O", 0.5619, 0.9718, 0.7976], ["O", 0.5389, 0.4756, 0.8628], ["O", 0.0654, 0.257, 0.3279], ["Sc", 0.6608, 0.0501, 0.6564], ["N", 0.9819, 0.7314, 0.2769], ["O", 0.1695, 0.5591, 0.8], ["O", 0.8204, 0.1083, 0.5894], ["N", 0.5332, 0.7816, 0.966], ["Sc", 0.6821, 0.3138, 0.4846], ["Sc", 0.6358, 0.5956, 0.5636], ["O", 0.4043, 0.5344, 0.6729], ["Zr", 0.9337, 0.0086, 0.7009], ["O", 0.8077, 0.5762, 0.6405], ["N", 0.2147, 0.7837, 0.4638], ["O", 0.3294, 0.2922, 0.5572], ["Zr", 0.4532, 0.6448, 0.8359], ["Sc", 0.0121, 0.532, 0.901], ["O", 0.5347, 0.957, 0.557], ["Sc", 0.0685, 0.1026, 0.1989], ["Sc", 0.8734, 0.7208, 0.0556], ["Zr", 0.2092, 0.1765, 0.6799], ["Zr", 0.1994, 0.3553, 0.4137], ["O", 0.4996, 0.1972, 0.1272], ["Sc", 0.8566, 0.0177, 0.0262], ["N", 0.5541, 0.2617, 0.3642], ["O", 0.3062, 0.0634, 0.8139], ["Zr", 0.5222, 0.064, 0.9613], ["Sc", 0.0233, 0.3714, 0.1713], ["Sc", 0.4549, 0.3484, 0.2398], ["O", 0.6342, 0.4256, 0.6401], ["Sc", 0.9251, 0.1832, 0.4518], ["O", 0.68, 0.5117, 0.3999], ["O", 0.9992, 0.6921, 0.7426], ["O", 0.8087, 0.592, 0.9389], ["O", 0.8501, 0.8824, 0.1609], ["O", 0.7326, 0.3533, 0.9431], ["N", 0.3376, 0.7684, 0.7295], ["O", 0.2979, 0.3202, 0.7832], ["N", 0.7943, 0.8864, 0.7005], ["O", 0.8636, 0.3464, 0.5055], ["N", 0.5665, 0.1988, 0.6025], ["O", 0.9811, 0.8769, 0.5303], ["N", 0.7577, 0.754, 0.4459], ["O", 0.0607, 0.102, 0.5853], ["O", 0.3163, 0.2478, 0.318], ["Zr", 0.4418, 0.1546, 0.4776], ["N", 0.6721, 0.0404, 0.0721], ["O", 0.2297, 0.852, 0.9829], ["Zr", 0.8814, 0.7468, 0.616], ["Zr", 0.5505, 0.3453, 0.9887], ["O", 0.4009, 0.9786, 0.0745], ["O", 0.2367, 0.7058, 0.2011], ["O", 0.2139, 0.1543, 0.0807], ["Zr", 0.1319, 0.6523, 0.3644], ["O", 0.6987, 0.9485, 0.3101], ["O", 0.3461, 0.6342, 0.988], ["O", 0.4819, 0.0299, 0.3274], ["O", 0.9352, 0.4152, 0.0207], ["O", 0.7843, 0.8466, 0.9615], ["O", 0.3739, 0.3833, 0.0579], ["O", 0.9862, 0.0256, 0.3494], ["Sc", 0.1064, 0.8092, 0.1226], ["Sc", 0.6661, 0.8568, 0.1211], ["O", 0.9431, 0.1924, 0.0917], ["N", 0.2924, 0.0442, 0.5627], ["Zr", 0.5733, 0.8542, 0.4092], ["N", 0.5184, 0.218, 0.8662], ["Sc", 0.9108, 0.2683, 0.9118], ["O", 0.9158, 0.4097, 0.7836], ["Sc", 0.2426, 0.4557, 0.6761], ["Sc", 0.1655, 0.0266, 0.9315], ["Zr", 0.3447, 0.6796, 0.554], ["Sc", 0.7308, 0.4936, 0.7991], ["N", 0.5035, 0.6918, 0.4633], ["O", 0.6168, 0.6679, 0.7444], ["O", 0.9841, 0.5862, 0.4745], ["O", 0.0415, 0.9763, 0.0666], ["Sc", 0.3435, 0.0909, 0.2063], ["O", 0.1031, 0.1935, 0.8492], ["O", 0.7421, 0.6495, 0.1812], ["Zr", 0.3909, 0.794, 0.0804], ["Sc", 0.2717, 0.5297, 0.1216], ["O", 0.2357, 0.5336, 0.4941]]}, "run_times": ["r²SCAN and HSE06 on the channel's crystal in our DFT code (4 atoms): 11 s on 16 vCPUs (Intel Xeon).", "melt, quench and vibrations of the glass with PET-MAD, 6 runs (107 atoms): 2,643 to 2,856 s each on 4 vCPUs (AMD EPYC).", "r²SCAN relaxation of the glass in our DFT code, 6 runs (107 atoms): 158 to 293 s each on 16 vCPUs (Intel Xeon).", "levels of the glass in our DFT code, once with HSE06 and twice with dielectric-dependent PBE0, 6 runs (107 atoms): 425 to 522 s each on 16 vCPUs (Intel Xeon).", "melt and quench of the insulator on the channel with PET-MAD, 10 runs (291 atoms): 739 to 2,515 s each on 16 vCPUs (AMD EPYC, Intel Xeon).", "r²SCAN relaxation of the stack in our DFT code, 10 runs (381 atoms): 373 to 883 s each on 16 vCPUs (Intel Xeon)."]}